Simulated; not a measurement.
{"formula": "CaY4Bi5", "space_group": "Immm", "property": "relaxed structure and formation energy", "method": {"name": "r²SCAN+rVV10", "program": "dft"}, "notes": ["A learned potential took the relaxation's first steps, and DFT finished it. No distortion of lower symmetry was looked for, except any that an order of spins or orbitals brings, so the crystal may be unstable against one.", "The values with spin–orbit coupling rest on a further run, with no atom moved. All the others leave it out.", "The hull is built from a list of measured and predicted phases of these elements, in the same method. Most of those were relaxed by a learned potential and then loosely by DFT, which in a few left the potential's cell as it was.", "In our tests the cohesive energies of 22 transition metals missed by 0.4 eV per atom on average, and a compound carries its elements' errors in proportion.", "Without spin–orbit coupling, which lowers free atoms of Tl, Pb, Bi and Po, the cohesive energy is too high.", "The states at the Fermi level are averaged over about 0.1 eV.", "A label such as Y1 counts that element's sites, in the structure's order.", "The formation energy is relative to fcc Ca, hcp Y (ferromagnetic in r²SCAN+rVV10, unlike the real metal; the moments lower that metal by about 40 meV per Y atom) and rhombohedral Bi.", "Our list of phases has no other structure of this formula, so none was compared."], "structure": {"cell": {"a": 4.466, "b": 6.312, "c": 22.418}, "sites": [["Ca", "2a", 0, 0, 0], ["Y", "4i", 0, 0, 0.2004], ["Y", "4i", 0, 0, 0.4014], ["Bi", "2d", 0.5, 0, 0.5], ["Bi", "4j", 0.5, 0, 0.1033], ["Bi", "4j", 0.5, 0, 0.3005]], "relaxed_in": "r²SCAN+rVV10", "before_relaxation": {"source": "a calculated one from the Alexandria database", "space_group": "Immm", "cell": {"a": 4.493, "b": 6.375, "c": 22.647}, "sites": [["Ca", "2a", 0, 0, 0], ["Y", "4i", 0, 0, 0.2006], ["Y", "4i", 0, 0, 0.4013], ["Bi", "2d", 0.5, 0, 0.5], ["Bi", "4j", 0.5, 0, 0.1038], ["Bi", "4j", 0.5, 0, 0.3006]]}}, "values": {"formation_energy_eV_per_atom": -1.075, "energy_above_hull_meV_per_atom": 25, "cohesive_energy_eV_per_atom": 4.31, "band_gap_eV": 0.0, "states_at_fermi_level_per_eV_per_atom": 0.24, "unenhanced_sommerfeld_coefficient_mJ_per_K2_per_mol_of_atoms": 0.58, "density_g_per_cm3": 7.57, "volume_Å3_per_atom": 31.6, "magnetic_order": "none", "formation_energy_with_spin_orbit_eV_per_atom": -1.076, "band_gap_with_spin_orbit_eV": 0.0, "states_at_fermi_level_with_spin_orbit_per_eV_per_atom": 0.22, "dimensions_of_bonding": 3, "is_polar": false, "nearest_neighbours_Å": {"Y–Bi": 3.12, "Ca–Bi": 3.16}, "neighbours": {"Ca": "6 Bi (2 at 3.16 and 4 at 3.22 Å) [octahedron]", "Y1": "6 Bi (2 at 3.12, 2 at 3.16 and 2 at 3.17 Å) [octahedron]", "Y2": "6 Bi (2 at 3.14, 2 at 3.16 and 2 at 3.18 Å) [octahedron]", "Bi1": "4 Y at 3.14 Å and 2 Ca at 3.16 Å", "Bi2": "4 Y (2 at 3.12 and 2 at 3.16 Å) and 2 Ca at 3.22 Å", "Bi3": "6 Y (2 at 3.16, 2 at 3.17 and 2 at 3.18 Å) [octahedron]"}, "lowest_mixture_of_other_formulas": [{"formula": "YBi", "space_group": "Fm-3m", "share_of_atoms": 0.8, "formation_energy_eV_per_atom": -1.141, "structure_is_from": "the Materials Project"}, {"formula": "Ca11Bi10", "space_group": "I4/mmm", "share_of_atoms": 0.175, "formation_energy_eV_per_atom": -0.98, "structure_is_from": "the Materials Project"}, {"formula": "CaBi2", "space_group": "Cmcm", "share_of_atoms": 0.025, "formation_energy_eV_per_atom": -0.641, "structure_is_from": "the Materials Project"}], "energy_above_that_mixture_meV_per_atom": 25}, "notes_on_the_results": {"notes": ["No lower state came from starting with parallel spins."], "on_the_method": {"known_error": "On compounds with a large volume per atom in our tests, it missed measured formation enthalpies by 0.06 eV per atom and volumes by 1.7% on average. Its competing phases and elements may have used any of our builds. Put on one zero, their energies agreed within 0.13 meV per atom in nine of ten, but about one magnetic run in fifty ended in another state."}}, "run_times": {"relaxation_and_ground_state": ["The learned potential PET-MAD, first guess at the structure, which DFT may not use (10 atoms): 11 s on 4 vCPUs (AMD EPYC).", "r²SCAN+rVV10 single point, 2 runs (10 atoms): 13 s (25 k-points, spin-polarised) and 14 s (120 k-points, light settings) on 4 vCPUs (AMD EPYC).", "r²SCAN+rVV10 single point, 3 runs (10 atoms): from 9 s (336 k-points) to 14 s (120 k-points, spin-polarised, light settings) on 16 vCPUs, summing to 32 s.", "r²SCAN+rVV10 relaxation (10 atoms, 120 k-points, 4 steps): 12 s on 16 vCPUs (AMD EPYC).", "r²SCAN+rVV10 single point with band energies (10 atoms, 200 k-points, bands at 156 k-points): 17 s on 16 vCPUs (AMD EPYC).", "r²SCAN+rVV10 single point with density of states (10 atoms, 64 k-points, 512-point k-mesh for the density of states): 11 s on 16 vCPUs (AMD EPYC).", "r²SCAN+rVV10+SOC single point with density of states (10 atoms, 64 k-points, 512-point k-mesh for the density of states): 29 s on 16 vCPUs (AMD EPYC).", "Together these used 29 vCPU-minutes."]}}